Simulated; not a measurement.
{"formula": "Zr3CoCu2", "space_group": "Cmmm", "property": "orbital make-up of the electronic states", "method": {"name": "r²SCAN, with Löwdin's projections of the states", "program": "our DFT code", "known_error": "In our tests on 61 crystals, our DFT code and VASP agreed within 0.05 eV on a centre and 1 point on a share nine times in ten, but another choice of orbitals often changes a share by 10 to 60% of itself, and typically moves a centre by 0.1 eV, or by 0.3 for an early metal's d and 0.7 for a metal's p."}, "notes": ["Our DFT code projects the states on free atoms' orbitals, made orthogonal by Löwdin's method, and our own script averages over energy, so counts and shares are approximate.", "A shell's centre is the mean energy of the middle 80% of its filled states, over all its element's atoms, and its marks are the means around their 10% and 90% points. Its count includes its share of the bonds, so a formally empty shell has one too.", "Energies are from the Fermi level, and states are counted down to −12 eV, or −17 for Zr 4d. A shell may have gaps between its marks, so its centre is a mean and needn't be a level. Weight in a distant band can pull a mark far out, and the centre too.", "Densities of states are of both spins, and are converged to about 5%, except beside narrow peaks and in dips. Those at the Fermi level are averaged over about 0.1 eV, so beside a steep edge they take in its tail.", "The rest of the states lies in shells that aren't named, such as most elements' outer s, or in no orbital, as between the atoms. Most metals' empty p shells aren't projected on, so their neighbours' counts and shares take in part of that weight.", "The remaining notes are on the crystal's structure and ground state.", "r²SCAN puts the magnetic metals Cr, Fe and Co too low in energy beside many of their compounds, so one that has been made can seem unstable, most of all where that element is among its competing phases.", "r²SCAN can give a metal moments that are too large, or that the real one lacks, and can choose the wrong order."], "structure": {"cell": {"a": 4.612, "b": 13.746, "c": 3.235}, "sites": [["Zr", "2a", 0, 0, 0], ["Zr", "4i", 0, 0.3373, 0], ["Co", "2c", 0.5, 0, 0.5], ["Cu", "4j", 0, 0.1705, 0.5]], "relaxed_in": "r²SCAN", "starting_structure": "a calculated one from the Alexandria database"}, "values": {"filled_shells": {"Zr 4d": {"electrons_per_atom": 3.2, "centre_eV": -2.16, "lower_mark_eV": -4.4, "upper_mark_eV": -0.4}, "Co 3d": {"electrons_per_atom": 7.7, "centre_eV": -2.57, "lower_mark_eV": -3.9, "upper_mark_eV": -1.4}, "Cu 3d": {"electrons_per_atom": 9.6, "centre_eV": -3.39, "lower_mark_eV": -4.0, "upper_mark_eV": -2.4}}, "states_at_the_fermi_level_per_eV_per_atom": 0.56, "mean_states_per_eV_per_atom_in_ranges_from_the_fermi_level": {"−1.5 to 0 eV": 0.74, "−0.3 to 0 eV": 0.68, "0 to 0.3 eV": 0.67, "0 to 1.5 eV": 0.89}, "shares_at_the_fermi_level_percent": {"Zr 4d": 67, "Cu 3d": 7, "Co 3d": 5, "the rest": 20}, "states_at_the_fermi_level_per_eV_per_atom_of_its_element": {"Zr 4d": 0.75, "Co 3d": 0.18, "Cu 3d": 0.12}}, "ground_state": {"method": "r²SCAN", "program": "our DFT code", "energy_above_hull_meV_per_atom": 39, "magnetic_order": "ferrimagnetic"}, "notes_on_the_results": {"notes": ["Within 1.5 eV of the Fermi level the density of states, per eV and atom and averaged over about 0.1 eV, is highest (1.43) at +1.35 eV. Within 1.5 eV of the Fermi level it is lowest (0.56) at the Fermi level."]}, "run_times": {"this_property": ["Our DFT code, r²SCAN single point with density of states (6 atoms, 704 k-points, 4,500-point k-mesh for the density of states, spin-polarised): 60 s on 16 vCPUs (AMD EPYC)."]}}